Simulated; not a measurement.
{"formula": "PbBr2", "space_group": "Pnma", "property": "relaxed structure and ground state", "method": {"name": "r²SCAN-L", "program": "VASP 6.6.1", "in_general": "The crystal is relaxed with density functional theory in VASP, a plane-wave PAW code, using r²SCAN-L, a meta-GGA functional that takes the density's Laplacian in place of the orbitals' kinetic energy, with spin. DFT starts from a learned potential's guess (PET-MAD or PET-OMat) where that lies near the starting structure, and from the starting structure too where the guess goes far. A few collinear magnetic orders are tried wherever a moment survives, and the relaxation keeps the starting symmetry unless such an order lowers it. All this is at 0 K, for perfectly ordered crystals, without zero-point energy, spin–orbit coupling, a Hubbard U or long-range dispersion forces. VASP gives the energies, forces and stresses, and our own optimiser moves the atoms and the cell, with the stress corrected for the finite cutoff. With moments it converges badly in VASP at these settings. In our tests on 16 small magnets a tenth of its runs failed, and only four crystals had a result after four or more hours on 16 CPUs. Four elements that it doesn't take here converged in it to energies that seem too low by over 0.1 eV per atom, and a compound could do the same.", "caveats": ["Spin–orbit coupling, which is left out, may narrow this gap. In our tests on 186 insulators with lead, pooled over methods from PBE and r²SCAN to hybrids and G₀W₀, it took 0.3 eV off the gap in the median, and up to 1.4.", "In our tests this functional took one or more elements, which it isn't run on, to energies that seem too low by over 0.1 eV per atom. A compound could do the same."]}, "values": {"volume_Å3_per_atom": 31.42, "density_g_per_cm3": 6.46, "formation_energy_eV_per_atom": -1.053, "band_gap_eV": 3.36, "least_direct_gap_eV": 3.48, "magnetic_order": "none"}, "structure": {"cell": {"a": 8.117, "b": 4.758, "c": 9.764}, "sites": [["Pb", "4c", 0.2333, 0.25, 0.0828], ["Br", "4c", 0.0133, 0.25, 0.8418], ["Br", "4c", 0.1415, 0.25, 0.4175]], "relaxed_in": "r²SCAN-L", "starting_structure": "a measured one from the Crystallography Open Database", "before_relaxation": {"space_group": "Pnma", "cell": {"a": 8.068, "b": 4.767, "c": 9.466}, "sites": [["Pb", "4c", 0.235, 0.25, 0.087], ["Br", "4c", 0.02, 0.25, 0.83], ["Br", "4c", 0.14, 0.25, 0.43]]}}, "measured": ["Measured at an unlisted temperature: a = 8.068 Å, b = 4.767 Å and c = 9.466 Å (Wyckoff, Crystal Structures, volume 1, 1963; COD 9009196). The relaxed volume is 3.6% larger. In the measured cell, the relaxed fractional coordinates put every atom within 0.13 Å of its measured place."], "notes_on_the_results": {"notes": ["Relaxed PbBr₂: space group Pnma, 12 atoms in the primitive cell, 31.42 Å³ per atom, 6.46 g/cm³", "Neighbours: Pb has 7 Br at 2.95 to 3.35 Å. Br1 has 3 Pb (1 at 2.95 and 2 at 3.19 Å). Br2 has 4 Pb (2 at 3.05, 1 at 3.31 and 1 at 3.35 Å).", "Formation energy: −1.053 eV per atom, from fcc Pb (space group Fm-3m) and solid Br₂ (space group Cmce).", "Magnetism: no moments survive from a start with parallel spins.", "Band gap (r²SCAN-L): 3.36 eV, indirect, from a point near k = (0, 0.33, 0) to a point near k = (0.42, 0, 0.4). The least direct gap is 3.48 eV, at a point near k = (0.36, 0, 0.4). Spin–orbit coupling, which is left out, may narrow this gap. In our tests on 186 insulators with lead, pooled over methods from PBE and r²SCAN to hybrids and G₀W₀, it took 0.3 eV off the gap in the median, and up to 1.4. Here k is in the reciprocal axes of the conventional cell."]}, "run_times": {"this_calculation": ["VASP, r²SCAN-L single point (12 atoms, 16 k-points, spin-polarised, light settings): 6.6 min on 4 vCPUs (AMD EPYC).", "The learned potential PET-OMat, finite-difference Hessian to precondition DFT's relaxation, 2 runs (12 atoms): 8 to 13 s each on 4 vCPUs (AMD EPYC).", "VASP, r²SCAN-L relaxation, 2 runs (12 atoms): 6.2 min (16 k-points, 4 steps) and 8.0 min (60 k-points, 3 steps) on 16 vCPUs.", "VASP, r²SCAN-L single point with band energies (12 atoms, 45 k-points, bands at 139 k-points): 7.1 min on 16 vCPUs (AMD EPYC).", "Together these used 6.2 vCPU-hours."]}}